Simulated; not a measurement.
{"formula": "CrPt2Cu", "space_group": "P4/mmm", "property": "electric field gradients and quadrupole couplings", "method": {"name": "r²SCAN", "program": "dft", "known_error": "These runs use the DFT code's usual PAW data, as the ground state did."}, "notes": ["The gradients are for atoms at rest. Vzz is the tensor's principal value of largest size. A coupling is the size of eQVzz/h, for the isotope's tabulated quadrupole moment Q (Stone, IAEA, INDC(NDS)-0833, 2021).", "Spin–orbit coupling is left out, which can move the gradients at and beside Pt. In our tests it moved some heavy elements' by next to nothing, and Bi's in Bi₂Se₃ by over half.", "We haven't compared a gradient at Pt with measurement, so the known error doesn't cover it.", "The gradients are those of the magnetic state, whose order, uneven filling of the orbitals or slight distortion can give a site a gradient or an asymmetry that the structure's symmetry forbids. Where it makes a site's atoms differ, the largest is given. An NQR line leaves out the hyperfine field of that order, which would split it.", "The remaining notes are on the crystal's structure and ground state.", "r²SCAN puts the magnetic metals Cr, Fe and Co too low in energy beside many of their compounds, so one that has been made can seem unstable, most of all where that element is among its competing phases.", "r²SCAN can give a metal moments that are too large, or that the real one lacks, and can choose the wrong order."], "caution": "Some of these results are doubtful; see the notes after them.", "structure": {"cell": {"a": 3.908, "c": 3.659}, "sites": [["Cr", "1a", 0, 0, 0], ["Pt", "2e", 0, 0.5, 0.5], ["Cu", "1c", 0.5, 0.5, 0]], "relaxed_in": "r²SCAN", "starting_structure": "a calculated one from the Alexandria database"}, "values": {"sites": {"Cr": {"Vzz_1e21_V_per_m2": 0.03}, "Pt": {"Vzz_1e21_V_per_m2": 10.4, "asymmetry": 0.5, "Vzz_axis": "along c"}, "Cu": {"Vzz_1e21_V_per_m2": -1.17, "asymmetry": 0.0, "isotope": "63Cu", "quadrupole_coupling_size_MHz": 6.25, "highest_NQR_line_MHz": 3.12}}}, "ground_state": {"method": "r²SCAN", "program": "dft", "energy_above_hull_meV_per_atom": 20, "magnetic_order": "ferromagnetic"}, "notes_on_the_results": {"notes": ["By Löwdin's projections in the DFT code, Pt's d orbitals hold 9.06 electrons, and dxy + dx²−y² − (dxz + dyz)/2 − dz² is −0.08, with z along the axis of Vzz. These counts move charge from anions to cations, so they compare only between sites with like neighbours, and to about 0.03 electron. A positive imbalance makes Vzz more positive, but uneven p orbitals, which aren't counted, often outweigh it.", "The gradient at Pt is what is left of large parts that cancel.", "At Cr and Cu, a coarser mesh of k-points may change the gradient by up to a quarter, or by 0.04 × 10²¹ V/m² where it is small.", "At Cr the asymmetry comes out as 0.00, and 53Cr's coupling and highest NQR line as 0.092 and 0.046 MHz. Only Vzz is given as a value, and it shows only that the gradient is near zero, since in a metal so small a one may be mostly the k-mesh's noise."]}, "run_times": {"this_property": ["r²SCAN single point with electric field gradients (4 atoms, 17,600 k-points, spin-polarised): 43 s on 16 vCPUs (Intel Xeon).", "r²SCAN single point with electric field gradients on a coarser k-mesh as a check (4 atoms, 6,750 k-points, spin-polarised): 2.2 min on 4 vCPUs (Intel Xeon).", "r²SCAN single point (4 atoms, 3,718 k-points, spin-polarised): 97 s on 4 vCPUs (AMD EPYC).", "Together these used 27 vCPU-minutes."]}}